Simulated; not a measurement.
{"formula": "BP", "space_group": "F-43m", "property": "the optical frequencies, with the atoms that move in each", "method": {"name": "lattice dynamics at Γ, starting from the crystal as relaxed in revTPSS", "program": "VASP 6.6.1", "run_in": "revTPSS", "as_run": ["VASP calculated the vibrations at Γ from displacements in revTPSS, for the relaxed crystal."], "in_general": "The harmonic frequencies at the zone centre of the primitive cell are calculated in the ground state's own method and magnetic order, for a metal or an insulator. They leave out the longitudinal shift, anharmonicity and the rest of the zone, so they can't show that a crystal is stable. Against 15 or more crystals' measurements, r²SCAN's and HSE06's highest frequency was typically 2 or 3% off, more if soft. Our DFT code gives the force constants, or VASP the forces on displaced atoms, from which our own scripts take them. The scripts impose the crystal's symmetry and the acoustic sum rule, and find the modes."}, "notes": ["VASP calculated the vibrations at Γ from displacements in revTPSS, for the relaxed crystal."], "values": {"lowest_optical_vibration_at_Γ_in_cm⁻¹": 808, "highest_vibration_at_Γ_without_the_longitudinal_shift_in_cm⁻¹": 808}, "structure": {"cell": {"a": 4.529}, "sites": [["B", "4a", 0, 0, 0], ["P", "4c", 0.25, 0.25, 0.25]], "relaxed_in": "revTPSS", "starting_structure": "a measured one from the Crystallography Open Database"}, "notes_on_the_results": {"notes": ["Optical vibrations at Γ in cm⁻¹: 808 (×3). Its kinetic energy is 74% B and 26% P. In a polar crystal these are the transverse frequencies.", "Each element's frequency in cm⁻¹, if one of its atoms moved in every primitive cell, all in step, with the other atoms held, as a root mean square over sites and directions: B 695 and P 411. That leaves out the forces between an atom and its own copies, the nearest 3.2 Å away, so an atom that moved alone could be far faster. The root mean square of all the frequencies at Γ, with the three acoustic ones as zero, is 571 cm⁻¹."]}, "run_times": {"this_calculation": ["VASP, revTPSS forces in one displaced cell for Γ phonons, 2 runs (2 atoms, 7×7×7 k-mesh): 15 to 25 s each on 16 vCPUs (AMD EPYC)."]}}